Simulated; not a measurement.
{"formula": "YCo4Sb2", "space_group": "P4_2/mnm", "property": "orbital make-up of the electronic states", "method": {"name": "r²SCAN, with Löwdin's projections of the states", "program": "our DFT code", "known_error": "In our tests on 61 crystals, our DFT code and VASP agreed within 0.05 eV on a centre and 1 point on a share nine times in ten, but another choice of orbitals often changes a share by 10 to 60% of itself, and typically moves a centre by 0.1 eV, or by 0.3 for an early metal's d and 0.7 for a metal's p."}, "notes": ["Our DFT code projects the states on free atoms' orbitals, made orthogonal by Löwdin's method, and our own script averages over energy, so counts and shares are approximate.", "A shell's centre is the mean energy of the middle 80% of its filled states, over all its element's atoms, and its marks are the means around their 10% and 90% points. Its count includes its share of the bonds, so a formally empty shell has one too.", "Energies are from the Fermi level, and states are counted down to −12 eV, or −17 for Y 4d, Sb 5s and Sb 5p. A shell may have gaps between its marks, so its centre is a mean and needn't be a level. Weight in a distant band can pull a mark far out, and the centre too.", "Densities of states are of both spins, and are converged to about 5%, except beside narrow peaks and in dips. Those at the Fermi level are averaged over about 0.1 eV, so beside a steep edge they take in its tail.", "The rest of the states lies in shells that aren't named, such as most elements' outer s, or in no orbital, as between the atoms. Most metals' empty p shells aren't projected on, so their neighbours' counts and shares take in part of that weight.", "The d shell of Y is wide enough to take in part of the neighbours' states, so its weight in the filled states and at the Fermi level can be too high.", "These states are calculated without spin–orbit coupling, which would split Sb 5p.", "The remaining notes are on the crystal's structure and ground state.", "r²SCAN puts the magnetic metals Cr, Fe and Co too low in energy beside many of their compounds, so one that has been made can seem unstable, most of all where that element is among its competing phases.", "r²SCAN can give a metal moments that are too large, or that the real one lacks, and can choose the wrong order."], "structure": {"cell": {"a": 7.571, "c": 4.053}, "sites": [["Y", "2a", 0, 0, 0], ["Co", "8i", 0.1317, 0.587, 0], ["Sb", "4f", 0.2835, 0.2835, 0]], "relaxed_in": "r²SCAN", "starting_structure": "a guess, made by putting other elements into a known structure and scaling its cell"}, "values": {"filled_shells": {"Y 4d": {"electrons_per_atom": 2.4, "centre_eV": -2.8, "lower_mark_eV": null, "upper_mark_eV": -0.7}, "Co 3d": {"electrons_per_atom": 7.9, "centre_eV": -2.23, "lower_mark_eV": -4.2, "upper_mark_eV": -0.6}, "Sb 5s": {"electrons_per_atom": 1.5, "centre_eV": -10.53, "lower_mark_eV": -11.4, "upper_mark_eV": -6.6}, "Sb 5p": {"electrons_per_atom": 3.8, "centre_eV": -4.0, "lower_mark_eV": -6.1, "upper_mark_eV": -1.2}}, "states_at_the_fermi_level_per_eV_per_atom": 0.46, "mean_states_per_eV_per_atom_in_ranges_from_the_fermi_level": {"−1.5 to 0 eV": 1.14, "−0.3 to 0 eV": 0.88, "0 to 0.3 eV": 0.24, "0 to 1.5 eV": 0.71}, "shares_at_the_fermi_level_percent": {"Co 3d": 77, "Sb 5p": 9, "Y 4d": 7, "Sb 5s": 1, "the rest": 5}, "states_at_the_fermi_level_per_eV_per_atom_of_its_element": {"Y 4d": 0.24, "Co 3d": 0.63, "Sb 5s": 0.011, "Sb 5p": 0.15}}, "ground_state": {"method": "r²SCAN", "program": "our DFT code", "energy_above_hull_meV_per_atom": 227, "magnetic_order": "ferromagnetic"}, "notes_on_the_results": {"notes": ["Part of Y 4d lies far down, among the s bands, which pull its lower mark down to −8.4 eV, so that isn't given as a value.", "Within 1.5 eV of the Fermi level the density of states, per eV and atom and averaged over about 0.1 eV, is highest (1.71) at −1.35 eV. Within 1.5 eV of the Fermi level it is lowest (0.21) at +0.20 eV."]}, "run_times": {"this_property": ["Our DFT code, r²SCAN single point with density of states (14 atoms, 225 k-points, 1,296-point k-mesh for the density of states, spin-polarised): 94 s on 16 vCPUs (Intel Xeon)."]}}